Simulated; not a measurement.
{"formula": "SrMn2P2", "space_group": "I4/mmm", "property": "magnetic ordering temperature, exchange couplings and magnons", "method": {"name": "r²SCAN linear response, with a classical Monte Carlo", "program": "The DFT code and UppASD 6.0.2"}, "notes": ["These values belong to the calculated collinear order, which may well not be the real one, and another order would have others.", "The spins are turned slightly, with all the electrons free to relax, and the energy is mapped on E = −Σ J e·e over pairs of unit vectors, so a positive J favours parallel spins.", "The model leaves out anisotropy, which can hold a collinear order against a small gain.", "The Curie–Weiss temperature is much rougher than an ordering temperature, and can have the wrong sign where couplings compete.", "A coupling's neighbours are the number of such pairs that an atom of its first site has, on average.", "With the same couplings, quantum spins S would have mean-field and Curie–Weiss temperatures (S + 1)/S times as large as these classical ones.", "The remaining notes are on the crystal's structure and ground state.", "r²SCAN can choose the wrong magnetic order, or give one to a crystal that really has none."], "caution": "Some of these results are doubtful; see the notes after them.", "values": {"neel_temperature_K": null, "mean_field_temperature_K": null, "curie_weiss_temperature_K": -3350, "model_keeps_the_order": false, "magnon_bandwidth_meV": null, "mean_spins_with_what_they_induce_μB": {"Mn": 4.22}, "chief_couplings": [{"pair": "Mn–Mn", "distance_Å": 2.81, "neighbours": 4, "spins": "opposed", "J_meV": -121.3}, {"pair": "Mn–Mn", "distance_Å": 3.97, "neighbours": 4, "spins": "parallel", "J_meV": -68.4}, {"pair": "Mn–Mn", "distance_Å": 5.61, "neighbours": 4, "spins": "parallel", "J_meV": 3.4}, {"pair": "Mn–Mn", "distance_Å": 6.27, "neighbours": 2, "spins": "opposed", "J_meV": -19.8}, {"pair": "Mn–Mn", "distance_Å": 6.27, "neighbours": 8, "spins": "opposed", "J_meV": -1.4}, {"pair": "Mn–Mn", "distance_Å": 6.88, "neighbours": 8, "spins": "parallel", "J_meV": -4.8}, {"pair": "Mn–Mn", "distance_Å": 7.43, "neighbours": 4, "spins": "opposed", "J_meV": -5.4}, {"pair": "Mn–Mn", "distance_Å": 7.43, "neighbours": 4, "spins": "opposed", "J_meV": -1.8}]}, "structure": {"cell": {"a": 3.967, "c": 12.556}, "sites": [["Sr", "2a", 0, 0, 0], ["Mn", "4d", 0, 0.5, 0.25], ["P", "4e", 0, 0, 0.3605]], "relaxed_in": "r²SCAN", "starting_structure": "a calculated one from the Open Quantum Materials Database"}, "ground_state": {"method": "r²SCAN", "program": "dft", "energy_above_hull_meV_per_atom": 0, "magnetic_order": "antiferromagnetic"}, "notes_on_the_results": {"notes": ["In this calculation it is an insulator, with a gap of 0.47 eV. That is judged on a k-mesh, between whose points so narrow a gap may close.", "All of one atom's couplings add up to: Mn +264 meV. In such a sum each counts as positive where it favours this order. The model fades them out between 7 and 14 Å, and each sum is of the faded ones, though the chief couplings are given whole. In the model, parallel spins lie 565 meV per spin above this order, with the structure held.", "Cooled in UppASD, the model ends in another collinear order, 26 meV per spin below this order. That gain is 16.2% of the cooled state's energy. In that state the Mn–Mn pairs at 2.81 Å that are opposed in this order have a mean cosine of 0.00, and the Mn–Mn pairs at 3.97 Å that are parallel in this order have a mean cosine of −1.00.", "In a classical Monte Carlo (UppASD) the cooled state orders at 535 K, against 1220 K in mean field. Since that state isn't the collinear order that was calculated, neither of its temperatures is given as a value. Couplings from small turns may not hold so far from the calculated order, so they suggest only that turning some spins would lower it.", "The response is on a k-mesh of 432 points, with a smearing of 0.05 eV.", "For Cr, Mn, Fe and Ni, r²SCAN's couplings are usually too strong (judging by Alaei et al., arXiv:2504.15764). Classical spins order too low, which partly hides that in the temperature.", "The remaining notes are on the crystal's structure and ground state.", "Without a U, the gap in r²SCAN of a compound with moments on an open d shell can be several times too narrow."]}, "run_times": {"this_property": ["r²SCAN single point (5 atoms, 147 k-points, spin-polarised, light settings): 5 s on 4 vCPUs (AMD EPYC).", "r²SCAN single point with exchange couplings (5 atoms, 432 k-points, spin-polarised): 7.9 min on 4 vCPUs (Intel Xeon).", "UppASD, classical Heisenberg Monte Carlo temperature scan with the model's ground state (2 spins and 216 couplings per cell, supercells of some thousands of spins): 3.3 min on 2 vCPUs (AMD EPYC).", "Together these used 38 vCPU-minutes."]}}